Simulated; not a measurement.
{"formula": "Mn2Pd9Cu", "space_group": "P4/mmm", "property": "electric field gradients and quadrupole couplings", "method": {"name": "r²SCAN", "program": "dft", "known_error": "In our tests on 74 crystals, none a known magnet or with a U, 83 quadrupole couplings lay typically 10% from the measured ones, but small ones can be far off, and in four salts with nearly degenerate d orbitals Fe's Mössbauer splittings were mostly 1.6 to 3 times too large."}, "notes": ["The gradients are those of the magnetic state, whose order, uneven filling of the orbitals or slight distortion can give a site a gradient or an asymmetry that the structure's symmetry forbids.", "The remaining notes are on the crystal's structure and ground state.", "r²SCAN can give a metal moments that are too large, or that the real one lacks, and can choose the wrong order."], "caution": "Some of these results are doubtful; see the notes after them.", "structure": {"cell": {"a": 3.889, "c": 11.599}, "sites": [["Mn", "2g", 0, 0, 0.3311], ["Pd", "1c", 0.5, 0.5, 0], ["Pd", "2e", 0, 0.5, 0.5], ["Pd", "2h", 0.5, 0.5, 0.3318], ["Pd", "4i", 0, 0.5, 0.1634], ["Cu", "1a", 0, 0, 0]], "relaxed_in": "r²SCAN", "starting_structure": "a calculated one from the Alexandria database"}, "values": {"sites": null}, "ground_state": {"method": "r²SCAN", "program": "dft", "energy_above_hull_meV_per_atom": 12, "magnetic_order": "antiferromagnetic", "kind_of_order_is_decided_in_this_method": false}, "notes_on_the_results": {"notes": ["The gradients are for atoms at rest. Vzz is the tensor's principal value of largest size, in 10²¹ V/m², and η its asymmetry. C_Q is the size of eQVzz/h, for ⁶³Cu, which has spin 3/2 and Q = −220 mb (Stone, IAEA, INDC(NDS)-0833, 2021). A site's number counts its element's sites in the structure's order. None is given as a value, since a gradient at Cu didn't settle.", "The gradient at Cu didn't settle, since its Vzz of about −0.06 changes by 0.10 on a coarser mesh of k-points.", "Vzz at other sites: Mn −0.26, Pd1 +0.85, Pd2 −2.48, Pd3 −2.35, Pd4 −0.82 (with η = 0.87, so of unsure sign). Vzz at Pd1 is unsure, since it changes much with the k-points.", "At another element's site that isn't called unsure, a coarser mesh of k-points may change the gradient by up to a quarter, or by 0.04 × 10²¹ V/m² where it is small.", "The remaining notes are on the crystal's structure and ground state.", "The magnetic order is undecided, since the lowest states are too close to rank with confidence."]}, "run_times": {"this_property": ["r²SCAN single point with electric field gradients, 2 runs (24 atoms, spin-polarised): 1.7 min (324 k-points) and 2.1 min (512 k-points) on 16 vCPUs (AMD EPYC)."]}}